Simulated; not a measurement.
{"formula": "YScMg2", "space_group": "P4/mmm", "property": "magnetic ground state among collinear orders", "method": {"name": "r²SCAN", "program": "dft", "known_error": "On metals with no moment on V to Ni or in an f shell in our tests, it told rightly whether a magnet has a net moment or is an antiferromagnet in 4 of 7, gave moments to 7 of 18 that have no magnetic order, and made weak magnets' moments several times too large. Its competing phases and elements may have used any of our builds. Put on one zero, their energies agreed within 0.13 meV per atom in nine of ten, but about one magnetic run in fifty ended in another state."}, "notes": ["The moments are spins alone, and a site's is that within a sphere whose radius is about 0.4 of its atom's shortest bond.", "The polarisation is averaged over about 0.1 eV."], "caution": "Some of these results are doubtful; see the notes after them.", "values": {"magnetic_order": "ferromagnetic", "kind_of_order_is_decided_in_this_method": false, "net_moment_μB_per_formula_unit": 0.41, "magnetisation_T": 0.047, "site_moments_μB": {"Y": 0.04, "Sc": 0.18}, "spin_polarisation_at_fermi_level_percent": 16, "list_of_orders": [{"order": "parallel spins", "energy_meV_per_magnetic_atom": 0}, {"order": "spins opposed in all of the Sc–Sc pairs at 3.77 Å and none at 5.21 Å", "energy_meV_per_magnetic_atom": 3.6}, {"order": "spins opposed in none of the Sc–Sc pairs at 3.77 Å and all at 5.21 Å (0.3 μB on Sc)", "energy_meV_per_magnetic_atom": 4.6}, {"order": "no moments", "energy_meV_per_magnetic_atom": 8.4}]}, "structure": {"cell": {"a": 5.2, "c": 3.783}, "sites": [["Y", "1a", 0, 0, 0], ["Sc", "1c", 0.5, 0.5, 0], ["Mg", "2e", 0, 0.5, 0.5]], "relaxed_in": "r²SCAN", "starting_structure": "a calculated one from the Alexandria database"}, "ground_state": {"method": "r²SCAN", "program": "dft", "energy_above_hull_meV_per_atom": 26}, "notes_on_the_results": {"notes": ["By their coarse meshes of k-points, the list's energies can be several meV off.", "Another structure of this formula, one from the Materials Project in space group Fm-3m, lies 14 meV per atom below the crystal.", "The magnetic order is undecided, since the lowest states are too close to rank with confidence. One of them has opposed spins and no net moment, and the values are for another. DFT often gives a metal weak moments that the real one lacks, so this one's may not be real.", "This is the lowest state found from eight collinear starts. The list's distances and energies, per Sc, are from rougher runs with fewer k-points, on the structure relaxed from parallel spins."]}}